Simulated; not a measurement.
{"formula": "ZnAl2I8", "space_group": "C2/m", "property": "relaxed structure and formation energy", "method": {"name": "r²SCAN+rVV10", "program": "our DFT code", "known_error": "On crystals of molecules or chains in our tests, it missed measured formation enthalpies by 0.07 eV per atom and volumes by 3% on average. Its competing phases and elements may have used any of our builds. Put on one zero, their energies agreed within 0.13 meV per atom in nine of ten, but about one magnetic run in fifty ended in another state."}, "notes": ["The values with spin–orbit coupling rest on a further run, with no atom moved. All the others leave it out. In our tests on six compounds, our DFT code and VASP differed by 0.01 eV per atom on average in the coupling's effect on the formation energy.", "The hull is built from a list of measured and predicted phases of these elements, in the same method. Most of those were relaxed by a learned potential and then loosely by DFT, which in a few left the potential's cell as it was.", "A label such as I1 counts that element's sites, in the structure's order.", "The formation energy is relative to hcp Zn, fcc Al and solid I₂.", "Our list of phases has no other structure of this formula, so none was compared.", "The gap of a halide in r²SCAN+rVV10 is typically 25 to 35% too narrow, by our tests.", "With spin–orbit coupling a gap in r²SCAN+rVV10 is usually too narrow, so it needn't be nearer the real one than the gap without."], "caution": "Some of these results are doubtful; see the notes after them.", "structure": {"cell": {"a": 14.41, "b": 8.656, "c": 6.799, "beta": 90.86}, "sites": [["Zn", "2a", 0, 0, 0], ["Al", "4i", 0.1743, 0, 0.6175], ["I", "4i", 0.1735, 0, 0.243], ["I", "4i", 0.3406, 0, 0.7287], ["I", "8j", 0.0817, 0.2274, 0.763]], "relaxed_in": "r²SCAN+rVV10", "before_relaxation": {"source": "a calculated one from the Alexandria database", "space_group": "C2/m", "cell": {"a": 13.247, "b": 11.388, "c": 6.965, "beta": 93.5}, "sites": [["Zn", "2a", 0, 0, 0], ["Al", "4i", 0.1984, 0, 0.6496], ["I", "4i", 0.193, 0, 0.2812], ["I", "4i", 0.3806, 0, 0.7729], ["I", "8j", 0.0957, 0.1736, 0.7855]]}}, "values": {"formation_energy_eV_per_atom": -0.691, "energy_above_hull_meV_per_atom": 27, "cohesive_energy_eV_per_atom": 2.58, "band_gap_eV": 2.53, "gap_is_direct": false, "least_direct_gap_eV": 2.59, "density_g_per_cm3": 4.44, "volume_Å3_per_atom": 38.54, "magnetic_order": "none", "formation_energy_with_spin_orbit_eV_per_atom": -0.675, "band_gap_with_spin_orbit_eV": 2.32, "least_direct_gap_with_spin_orbit_eV": 2.39, "dimensions_of_bonding": 1, "is_polar": false, "nearest_neighbours_Å": {"Al–I": 2.5, "Zn–I": 2.81}, "neighbours": {"Zn": "6 I (4 at 2.81 and 2 at 2.98 Å) [ZnI₆ octahedron]", "Al": "4 I (1 at 2.50, 1 at 2.55 and 2 at 2.58 Å) [AlI₄ tetrahedron, angles 99 to 113°]", "I1": "1 Al at 2.55 Å and 1 Zn at 2.98 Å (Al–I–Zn 123°)", "I2": "1 Al at 2.50 Å", "I3": "1 Al at 2.58 Å and 1 Zn at 2.81 Å (Al–I–Zn 85°)"}, "shortest_distances_of_other_pairs_Å": {"Zn–Al": 3.64}, "lowest_mixture_of_other_formulas": [{"formula": "AlI3", "space_group": "P2_1/c", "share_of_atoms": 0.727, "formation_energy_eV_per_atom": -0.735, "structure_is_from": "the Materials Project"}, {"formula": "ZnI2", "space_group": "I4_1/acd", "share_of_atoms": 0.273, "formation_energy_eV_per_atom": -0.673, "structure_is_from": "the Materials Project"}], "energy_above_that_mixture_meV_per_atom": 27}, "notes_on_the_results": {"notes": ["DFT reaches this structure both by itself and after a learned potential has taken the relaxation's first steps. No distortion of lower symmetry was looked for, except any that an order of spins or orbitals brings, so the crystal may be unstable against one.", "The crystal's relaxation moved far from the starting structure.", "Through its 6 I, Zn shares edges with 2 Al, and corners with 2 Al. Through its 4 I, Al shares an edge with 1 Zn, and a corner with 1 Zn.", "The strongest bonds, judged by their lengths, form chains, and the shortest contact between those is I–I at 4.20 Å.", "No moments survive from a start with parallel spins.", "The band gap is indirect, from a point near k = (0.44, 0, 0.08) to a point near k = (0.05, 0, 0.42). The least direct gap lies at a point near k = (0.12, 0, 0.34). Here k is in the reciprocal axes of the conventional cell."]}, "run_times": {"relaxation_and_ground_state": ["The learned potential PET-MAD, first guess at the structure, which DFT may not use (11 atoms): 13 s on 4 vCPUs (Intel Xeon).", "Our DFT code, r²SCAN+rVV10 single point, 3 runs (11 atoms): from 15 s (18 k-points) to 29 s (24 k-points, spin-polarised) on 4 vCPUs (Intel Xeon), summing to 72 s.", "Our DFT code, r²SCAN+rVV10 relaxation, 5 runs (11 atoms): from 7 s (24 k-points, 2 steps) to 25 s (24 k-points, 9 steps) on 16 vCPUs (Intel Xeon), summing to 75 s.", "Our DFT code, r²SCAN+rVV10 relaxation (11 atoms, 12 k-points, 8 steps): 41 s on 4 vCPUs (Intel Xeon).", "Our DFT code, r²SCAN+rVV10 single point with band energies, 2 runs (11 atoms, 24 k-points): 13 s (bands at 30 k-points) and 17 s (bands at 67 k-points) on 16 vCPUs (Intel Xeon).", "Our DFT code, r²SCAN+rVV10 single point with band energies, 2 runs (11 atoms, 24 k-points): 25 s (bands at 15 k-points) and 29 s (bands at 17 k-points) on 4 vCPUs (Intel Xeon).", "Our DFT code, r²SCAN+rVV10+SOC single point with band energies, 2 runs (11 atoms, 18 k-points): 16 s (bands at 13 k-points) and 20 s (with a search for the band edges over many further k-points) on 16 vCPUs (Intel Xeon).", "Together these used 50 vCPU-minutes."]}}